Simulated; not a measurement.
{"film": "amorphous In–Ga–Zn oxide (In:Ga:Zn = 1:3:2)", "defect": "one H in an oxygen vacancy", "series": "Single H atoms in oxygen vacancies in amorphous In–Ga–Zn oxide (In:Ga:Zn = 1:3:2), from site to site", "method": "Plane-wave PAW DFT in our DFT code, at the one k-point (¼, ¼, ¼) and at the film's own fixed lattice. r²SCAN found the structures, with the middle of a smooth cutoff at 330 eV in the searches and then at 540 eV. HSE06, DD-PBE0 and HISS are single points at those structures, at 510 eV. DD-PBE0 has 1/ε∞ = 0.294 of exact exchange, by the film's calculated ε∞, and HISS is a double range-separated hybrid. An even number of electrons was relaxed without spin, and then tested for a lower magnetic state in r²SCAN, but in the hybrids only at saddles with a narrow gap. \"HSE06, relaxed\" is no single point, but has each structure converged again in HSE06. At each charge DFT relaxed starting structures about the site, and for a full shell that stayed there a learned potential proposed more. The lowest form at the site was taken, which needn't be the lowest in the cell. Where hops were searched, it then settled, step by step, into any lower minimum that it reaches with its electrons kept, either over less than 0.2 eV or, if that minimum is no hop away, by a way no higher than its lowest hop. Values are for the settled form unless they say otherwise. Only forms with the H on metal were searched, and a hydroxyl beside trapped electrons may lie lower. Further electrons count as the defect's if a metal within 4.2 Å of the H has a good share of them, so their trap may be a new bond beside it. Some starts at −1 moved metals or an O by 1 to 3 Å to make room for one, and how fast such a form arises is unknown. The learned potential followed up only the first round of those starts, and only where that gave a new or lower form. A formation energy has the Fermi level at the conduction edge, counts O from ½O₂ and H from ½H₂ at rest, and has Kumagai and Oba's correction for a charge's images. A level (q/q′) is the Fermi level at which those charges tie. Levels are counted from the same method's conduction edge in the perfect cell, with its atoms at rest, so a negative one is in the gap and a positive one in the band. That edge is at Γ, from a 2×2×2 mesh. Electrons that spread over more than a quarter of the atoms are the band's, and give no value. Atoms' shares and charges, lengths and harmonic wavenumbers are r²SCAN's. A free energy adds the ideal gas and three modes for each atom that comes or goes, and no other change in the film's vibrations or edges. To see whether the glass itself had relaxed, each full shell's form was undone, with any missing O put back in the best of up to 25 holes. A form one hop away wasn't, and may include such a gain. It's the end of one of the lowest few hops, and others may end lower. In, Ga and Zn count as bonded to O within 2.65, 2.35 and 2.5 Å, and to H within 2.45, 2.2 and 2.25. A bond to O is broken or made if it passes that by 0.15 Å on both sides. Coordinates are in Å from the O, the vacant site, the H or the middle of two H.", "film's_making": "The film is modelled by 8 cubic, periodic and stoichiometric cells of 168 atoms, with no surface and no hydrogen of their own. A learned potential cooled each from a melt, at 10 K/ps from 1,900 to 700 K, at no pressure. r²SCAN relaxed the cells to zero pressure, though a cube keeps a shear stress of about 1 GPa, and aged them: it put a vacancy (neutral, and +2) or a proton at each O, or a hydride beside each metal atom, relaxed, undid that and relaxed again, and kept any form that was over 0.04 eV lower with no O–O or metal–metal bond. A wider search can still find lower ones. A sputtered or ALD film isn't made so, and its structure may differ.", "known_errors": "At 34 sites r²SCAN's search was repeated with twice the effort and another seed. Of their 60 forms, 49 kept their energy within 0.05 eV. Seven came out lower, by up to 0.4 eV (about 30% of r²SCAN's gap), and four higher, by up to 0.75. Forms in five compositions were relaxed again in cells eight times as large, in r²SCAN at the lower cutoff and with no new search. Some bare vacancies then gave their electrons to the band, and fell by 0.4 to 1.5 eV (30% of r²SCAN's gap or more), so the small cell can hold forms that a film wouldn't. They were all three neutral ones whose filled level lay within 0.3 eV of the conduction edge, three of 13 from there to 0.7, and seven of nine at +1 within 0.6, but none of 13 deeper forms. With electrons kept at the defect, 39 levels moved by 0.05 eV (root mean square; 4% of that gap), and 81 formation energies by 0.06, but 20 others, in which more than five atoms move over 0.5 Å, by 0.18 (15%). At the same structures, 16 r²SCAN levels differed in VASP by 0.04 eV, and 40 formation energies by 0.07 (root mean squares; 3 and 5% of the gap). From each method's conduction edge, 29 levels lay on average 0.57 eV higher in r²SCAN than in the RPA with G₀W₀'s edge, and 0.40 higher in HSE06 (19 and 14% of G₀W₀'s gap). DD-PBE0's and HISS's differed from the RPA's by 2 and 5% of it (root mean squares), though their gaps are 17% wider. Those tests were made before starts that rearrange the film were added at −1. With about twice the starts, that form's energy then stayed within 0.05 eV at 11 of 16 sites, fell at two, by up to 0.7 eV (about half of r²SCAN's gap), and rose at three, by up to 0.5. In cells eight times as large, 20 forms with two electrons trapped beside one H were relaxed again too. Five of the nine whose filled level lay over r²SCAN's conduction edge or within 0.3 eV of it gave them to the band, but none of 11 deeper ones. With their electrons kept, their levels moved by 0.05 eV (root mean square; 3% of r²SCAN's gap). ", "lab_check": "We found no measured thermodynamic level or formation energy of this defect in an amorphous film, so those and their trends with composition are unchecked. In crystalline ZnO, r²SCAN makes H on an O site a shallow donor, as is observed. Five of hydrogen's harmonic wavenumbers in crystalline ZnO and In₂O₃ were 5.3% from measured ones in r²SCAN (root mean square, with the stretches' anharmonicity taken out), which just misses our bar of 5%. This defect's two were 8% low and 5% high. HSE06's gap of amorphous InGaZnO₄ is 21% under measured ones, and DD-PBE0's and HISS's are 8 to 9% over.", "cell": {"atoms": "In12 Ga36 Zn24 O96", "side_Å": 12.77, "film's_density_g/cm³": 5.48}, "site": "cell 6, site 142 (Ga2Zn), an O that was chosen at random, apart from its cell's others", "that_O_in_the_perfect_film": {"its_metals_(and_how_many_O_each_has)": "Ga at 1.83 Å (4 O), Ga at 1.84 Å (4 O), Zn at 1.95 Å (4 O)", "Bader_charge_e": -1.31, "electron's_potential_energy_over_the_mean_at_O_eV": -0.84, "atoms_within_3.5_Å_xyz": "O 0.00 0.00 0.00; Ga 1.38 -0.63 1.02; Ga 0.19 0.20 -1.82; Zn -1.69 -0.18 0.95; O -0.52 -1.19 -2.72; O -1.62 -2.05 1.55; O -0.39 1.81 -2.43; O 3.03 -0.14 0.39; O -1.31 1.27 2.46; O 1.90 0.08 -2.54; O 1.56 -2.53 1.14; O 1.32 -0.45 2.87; O 1.61 2.29 2.06; Ga -0.15 2.75 2.14"}, "cell's_gap_eV": {"r²SCAN": 1.71, "HSE06": 2.84, "DD-PBE0": 3.98, "HISS": 3.83, "HSE06, relaxed": 2.96}, "calculated_static_permittivity_in_the_correction": 11.3, "charges": [{"charge": "+1", "starting_structures": "29", "hydrogen_is": "H on metal", "hydrogen": [{"nearest_O_Å": 2.529, "its_metals": "Ga at 1.57 Å (3 O), Zn at 2.08 Å (4 O)", "Bader_charge_e": -0.4}], "from_the_chosen_site_Å": 0.44, "film's_change": {"furthest_move": "O by 1.26 Å", "move_over_0.5_Å": "6 O, 3 Ga, 2 Zn and 1 In", "bonds_broken": "1 In–O, 1 Ga–O and 2 Zn–O", "bonds_made": "2 In–O, 3 Ga–O and 5 Zn–O"}, "atoms_within_3.5_Å_xyz": "H 0.00 0.00 0.00; Ga 1.25 -0.61 0.71; Zn -1.93 -0.73 -0.26; O -1.09 -1.04 -2.03; O -1.27 1.04 2.29; O 2.94 -0.24 0.02; O 1.30 -0.60 2.60; O 1.40 -2.55 0.74; O -1.63 -2.48 0.78; O 1.60 2.09 1.71; Ga -0.17 2.53 1.87; Ga -0.39 0.11 -3.22; Zn -0.60 2.96 -1.40; O -3.42 0.12 0.60", "H's_wavenumbers_cm⁻¹": [1829, 688, 621], "formation_energy_eV": {"r²SCAN": 3.95, "HSE06": 4.19, "DD-PBE0": 4.77, "HISS": 5.15, "HSE06, relaxed": 4.25}, "of_which_the_images'_correction_in_r²SCAN_eV": 0.1, "to_add_for_a_free_energy_eV": {"note": "Those two gases can't be in equilibrium together. In H₂, water sets a far lower potential for O, which wasn't calculated."}}, {"charge": "0", "starting_structures": "11, of which 2 gave electrons to the conduction band", "hydrogen_is": "H on metal", "hydrogen": [{"nearest_O_Å": 2.829, "its_metals": "Ga at 1.62 Å (3 O), Ga at 1.84 Å (3 O)", "Bader_charge_e": -0.4}], "trapped_electrons": {"of_the_highest_filled_level": "Zn with 3 O has 24% (and gains 0.30 e), Ga with 3 O has 13% (and gains 0.37 e)", "closest_of_those_metals": "Zn–Ga at 2.82 Å, against 3.38 in the perfect film"}, "from_the_chosen_site_Å": 0.29, "film's_change": {"furthest_move": "Zn by 1.78 Å", "move_over_0.5_Å": "2 Zn and 3 O", "bonds_broken": "3 Zn–O", "bonds_made": "1 Ga–O and 3 Zn–O"}, "trapped_electrons'_Kohn–Sham_level_eV": {"r²SCAN": -0.41, "HSE06": -0.97, "DD-PBE0": -1.96, "HISS": -1.54, "HSE06, relaxed": -1.0}, "formation_energy_eV": {"r²SCAN": 5.14, "HSE06": 5.15, "DD-PBE0": 5.23, "HISS": 5.56, "HSE06, relaxed": 5.16}}, {"charge": "−1", "starting_structures": "55, of which 3 gave electrons to the conduction band, 7 trapped their charge elsewhere in the film and 1 went to another place or bonding", "hydrogen_is": "H on metal", "hydrogen": [{"nearest_O_Å": 2.484, "its_metals": "Zn at 1.57 Å (3 O), Ga at 1.94 Å (3 O)", "Bader_charge_e": -0.44}], "trapped_electrons": {"of_the_highest_filled_level": "Ga with 3 O has 20% (and gains 0.76 e), Ga with 3 O has 11% (and gains 0.51 e), Zn with 3 O has 7% (and gains 0.18 e)", "closest_of_those_metals": "Ga–Ga at 2.52 Å, against 3.19 in the perfect film"}, "from_the_chosen_site_Å": 1.74, "film's_change": {"furthest_move": "Ga by 0.41 Å"}, "atoms_within_3.5_Å_xyz": "H 0.00 0.00 0.00; Zn -0.38 -0.59 1.41; Ga 1.75 -0.41 -0.73; O 1.36 1.22 -1.68; O 1.08 -1.72 -1.88; Zn 0.76 2.66 -0.57; O -2.20 -0.18 1.96; O -1.57 -2.53 -0.51; O -1.37 2.73 -0.12; O 0.16 0.75 3.05; O -3.04 -0.01 -1.01; O -0.16 -2.41 2.19; Ga -0.10 -3.01 -1.48; Ga 2.83 -1.15 1.43; Ga -2.91 1.74 -0.57", "H's_wavenumbers_cm⁻¹": [1725, 837, 517], "trapped_electrons'_Kohn–Sham_level_eV": {"r²SCAN": -0.88, "HSE06": -1.65, "DD-PBE0": -2.68, "HISS": -2.32, "HSE06, relaxed": -1.67}, "formation_energy_eV": {"r²SCAN": 4.58, "HSE06": 4.29, "DD-PBE0": 3.9, "HISS": 4.32, "HSE06, relaxed": 4.26}, "of_which_the_images'_correction_in_r²SCAN_eV": 0.13, "to_add_for_a_free_energy_eV": {"for its H, against 0.05 bar of H₂": {"100 °C": 0.3}, "note": "Those two gases can't be in equilibrium together. In H₂, water sets a far lower potential for O, which wasn't calculated."}}], "level_(+1/−1)_from_the_conduction_edge_eV": {"r²SCAN": 0.32, "HSE06": 0.05, "DD-PBE0": -0.44, "HISS": -0.41, "HSE06, relaxed": 0.0}, "stable_charge_at_the_conduction_edge,_before_any_hop": {"r²SCAN": "+1", "HSE06": "+1", "DD-PBE0": "−1", "HISS": "−1", "HSE06, relaxed": "+1"}, "those_methods_agree_on_it": false, "formation_energy_of_this_site's_vacancy_with_no_H,_before_any_settling_elsewhere,_by_charge_eV": {"+2": {"r²SCAN": 5.13, "HSE06": 5.49, "DD-PBE0": 6.54, "HISS": 6.76, "HSE06, relaxed": 5.6}, "0": {"r²SCAN": 4.25, "HSE06": 4.11, "DD-PBE0": 4.2, "HISS": 4.54, "HSE06, relaxed": 4.11}}, "energy_of_filling_it_from_H₂,_for_each_H,_with_electrons_at_the_conduction_edge_eV": {"from charge 0 to +1": {"r²SCAN": -0.3, "HSE06": 0.08, "DD-PBE0": 0.57, "HISS": 0.6, "HSE06, relaxed": 0.14}, "from charge +2 to +1": {"r²SCAN": -1.18, "HSE06": -1.3, "DD-PBE0": -1.77, "HISS": -1.62, "HSE06, relaxed": -1.34}}, "notes": ["At charge +1, the film doesn't go back once the defect is undone, but in r²SCAN stays 0.63 eV over where it began.", "At charge 0, in r²SCAN, the highest filled level lies over the conduction edge or within 0.6 eV of it, so in a larger cell the band may take its electrons."], "note_on_the_runs": "A run of rough relaxations has up to four, with the time of all and the steps of the longest.", "run_times": ["rough r²SCAN relaxations of a search, in our DFT code, 32 runs (168 atoms): 49 to 1,030 s each on 8 vCPUs (AMD EPYC, Intel Xeon).", "relaxations with a learned potential, and not DFT, 2 runs (168 atoms): 3 to 4 s each on one shared H100.", "rough r²SCAN relaxations of a search, in our DFT code, 18 runs (168 atoms): 163 to 1,402 s each on 4 vCPUs (AMD EPYC, Intel Xeon).", "r²SCAN relaxation and single point, in our DFT code, 5 runs (168 atoms): 173 to 1,527 s each on 8 vCPUs (AMD EPYC, Intel Xeon).", "single points in HSE06, DD-PBE0, HISS, with the search for lower states, in our DFT code, 3 runs (168 atoms): 39 to 48 s each on one H200.", "HSE06 relaxation and single point, in our DFT code, 3 runs (168 atoms): 23 to 32 s each on one H200.", "r²SCAN force constants by finite differences, in our DFT code, 3 runs (168 atoms): 205 to 229 s each on 8 vCPUs (AMD EPYC).", "single points in HSE06, DD-PBE0, HISS, with the search for lower states, in our DFT code (168 atoms): 171 s on one H100.", "HSE06 relaxation and single point, in our DFT code (168 atoms): 77 s on one H100.", "the molecule O₂ in each method, in our DFT code (2 atoms): 68 s on one H200.", "the molecule H₂ in each method, in our DFT code (2 atoms): 68 s on one H200.", "single points in r²SCAN, HSE06, DD-PBE0, HISS, with the search for lower states, in our DFT code (168 atoms): 119 s on one H200.", "single points in HSE06, with the search for lower states, in our DFT code (168 atoms): 43 s on one H200."]}